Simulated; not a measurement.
{"series": "Core levels after adsorption of chlorinating gases on fluorinated monoclinic HfO₂(001), with 7.6 bridging F per nm²", "what_changes": "the gas", "about": "These values are gathered from the members' own records, and the series may have further members that aren't given here. A pair of members is compared in the methods that have both. The methods disagree on it if two put it in opposite orders, each by more than any stated margin, and it's otherwise too close to tell if one is within that margin. Signs are counted likewise. A percentage is null where the mean size is within the margin. Agreement between methods doesn't show that they're right.", "quantities": [{"quantity": "Cl 2p3/2 binding energy from the clean face's vacuum level, in eV", "methods_and_checks": ["Plane-wave PAW DFT in VASP 6.6.1, as the difference of total energies with and without a core hole, corrected on a surface for the hole's periodic images. Each functional takes the same structure, which r²SCAN+rVV10 in our DFT code relaxed, mostly from a learned potential's proposal. Each element's binding energies are tied to one measured line, so the functionals' agreement on their size shows little, and it's their changes between members that test them. The runs have a frozen core, and on our test molecules r²SCAN's 2p shifts of Al, Si, P and S were on average 6 to 7% larger than all-electron PySCF's, by up to 0.6 eV, and some metals' were off by as large a share or more. A small shift whose initial- and final-state parts nearly cancel can be off by a larger one. A member with unlike atoms of an element gives the sort that its note names. Unless the quantity names an element, that atom can be of another element from one member to the next, as the one that binds comes first. Outside metals each face has its own zero, its vacuum level, so a change of binding energy between faces includes that of their potentials, and spectra wouldn't show it as it stands. Members can differ in their site and coverage, and their own records have the known errors."], "members": [{"member": "Cl2", "note": "2p3/2 of Cl in Cl2, bonded to Cl, and to Hf of the surface; its own record has a doubt; its sort is unchecked against measurements. Its energy was slow to settle, probably as electrons drifted into a level that the hole pulls down, so every functional's value may include some or all of that transfer. Its values, but for PBEsol's, are from a second start, which stops sooner, with less transfer of electrons, and where a transfer is real the first may be the better.", "HSE06": 207.13, "PBEsol": 206.77}, {"member": "BCl3", "note": "2p3/2 of Cl in BCl3, bonded to B, and to Hf of the surface; its own record has a doubt; its sort is unchecked against measurements", "r²SCAN": 204.39, "HSE06": 204.43, "PBEsol": 204.41}]}, {"quantity": "shift of the named atom's line from the free molecule's, in eV", "methods_and_checks": ["Plane-wave PAW DFT in VASP 6.6.1, as the difference of total energies with and without a core hole, corrected on a surface for the hole's periodic images. Each functional takes the same structure, which r²SCAN+rVV10 in our DFT code relaxed, mostly from a learned potential's proposal. Each element's binding energies are tied to one measured line, so the functionals' agreement on their size shows little, and it's their changes between members that test them. The runs have a frozen core, and on our test molecules r²SCAN's 2p shifts of Al, Si, P and S were on average 6 to 7% larger than all-electron PySCF's, by up to 0.6 eV, and some metals' were off by as large a share or more. A small shift whose initial- and final-state parts nearly cancel can be off by a larger one. A member with unlike atoms of an element gives the sort that its note names. Unless the quantity names an element, that atom can be of another element from one member to the next, as the one that binds comes first. Outside metals each face has its own zero, its vacuum level, so a change of binding energy between faces includes that of their potentials, and spectra wouldn't show it as it stands. Members can differ in their site and coverage, and their own records have the known errors."], "members": [{"member": "Cl2", "note": "2p3/2 of Cl in Cl2, bonded to Cl, and to Hf of the surface; counted from free Cl2's Cl bonded to Cl; its own record has a doubt; its sort is unchecked against measurements. Its energy was slow to settle, probably as electrons drifted into a level that the hole pulls down, so every functional's value may include some or all of that transfer. Its values, but for PBEsol's, are from a second start, which stops sooner, with less transfer of electrons, and where a transfer is real the first may be the better.", "HSE06": -0.76, "PBEsol": -1.14}, {"member": "BCl3", "note": "1s of B in BCl3, bonded to 3 Cl, and to O of the surface; counted from free BCl3's B bonded to 3 Cl; its own record has a doubt; its sort is unchecked against measurements", "r²SCAN": -1.78, "HSE06": -1.78, "PBEsol": -1.79}]}, {"quantity": "shift from the substrate's own line, of a surface atom that the species has changed, in eV", "methods_and_checks": ["Plane-wave PAW DFT in VASP 6.6.1, as the difference of total energies with and without a core hole, corrected on a surface for the hole's periodic images. Each functional takes the same structure, which r²SCAN+rVV10 in our DFT code relaxed, mostly from a learned potential's proposal. Each element's binding energies are tied to one measured line, so the functionals' agreement on their size shows little, and it's their changes between members that test them. The runs have a frozen core, and on our test molecules r²SCAN's 2p shifts of Al, Si, P and S were on average 6 to 7% larger than all-electron PySCF's, by up to 0.6 eV, and some metals' were off by as large a share or more. A small shift whose initial- and final-state parts nearly cancel can be off by a larger one. A member with unlike atoms of an element gives the sort that its note names. Unless the quantity names an element, that atom can be of another element from one member to the next, as the one that binds comes first. Outside metals each face has its own zero, its vacuum level, so a change of binding energy between faces includes that of their potentials, and spectra wouldn't show it as it stands. Members can differ in their site and coverage, and their own records have the known errors."], "members": [{"member": "Cl2", "note": "4f7/2 of surface Hf bonded to 4 O and 2 F, and to Cl of the species; its sort is unchecked against measurements", "r²SCAN": 0.14, "HSE06": 0.15, "PBEsol": 0.13}, {"member": "BCl3", "note": "4f7/2 of surface Hf bonded to 4 O and 2 F, and to Cl of the species; its own record has a doubt; its sort is unchecked against measurements", "r²SCAN": 0.51, "HSE06": 0.55, "PBEsol": 0.46}], "agreement": {"margin": 0.1, "all methods": {"on_each_member's_sign": {"agree": 2, "disagree": 0}, "on_each_pair's_order": {"agree": 1, "disagree": 0}}, "HSE06 against r²SCAN": {"on_each_member's_sign": {"agree": 2, "disagree": 0}, "on_each_pair's_order": {"agree": 1, "disagree": 0}, "mean_difference": 0.025, "mean_absolute_difference_as_percent_of_the_mean_size": 7.7, "mean_absolute_difference_in_changes_between_members_as_percent_of_their_mean_size": 8.1}, "PBEsol against r²SCAN": {"on_each_member's_sign": {"agree": 2, "disagree": 0}, "on_each_pair's_order": {"agree": 1, "disagree": 0}, "mean_difference": -0.03, "mean_absolute_difference_as_percent_of_the_mean_size": 9.2, "mean_absolute_difference_in_changes_between_members_as_percent_of_their_mean_size": 10.8}}}]}